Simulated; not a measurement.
{"formula": "Ca4IrGa12", "space_group": "Im-3m", "property": "optical response and colour of a metal", "method": {"name": "r²SCAN", "program": "dft", "known_error": "In our tests on 21 metals, its reflectance near 633 nm missed the measured one by 4 percentage points in the median, but by 19 to 28 in copper, TiN and AuAl₂, and in an earlier test by 38 in VN."}, "notes": ["The spectrum is that of independent particles, without local fields or spin–orbit coupling. The free electrons' damping isn't calculated, but taken as 0.1 eV. The transitions between bands are smeared by 0.1 eV, and their lifetimes, which would smooth peaks and dips, are left out.", "A reflectance is a flat surface's at normal incidence, and the colour is that of its mirror reflection in daylight. They and ε are means over polarisations. The film is free-standing and has that mean ε, and the sunlight is AM1.5G. The sphere is far smaller than the wavelength, and a value for a range is a mean over photon energy.", "The lowest plasmon is taken as the first energy at which ε₁ rises through zero with an ε₂ under 2, or under 5 if that zero is sharp. The strongest peak of energy loss can lie far higher. Over 8 eV ε₁ often grazes zero, so the plasmon can be many eV wide, and another zero could have counted. Its energy hasn't been tested against measurement."], "structure": {"cell": {"a": 8.665}, "sites": [["Ca", "8c", 0.25, 0.25, 0.25], ["Ir", "2a", 0, 0, 0], ["Ga", "12d", 0.25, 0, 0.5], ["Ga", "12e", 0.2905, 0, 0]], "relaxed_in": "r²SCAN", "starting_structure": "a calculated one from the Alexandria database"}, "values": {"unscreened_plasma_energy_of_free_electrons_eV": 4.39, "lowest_plasmon_eV": 13.77, "interband_onset_eV": null, "reflectance_percent": {"450 nm": 63, "550 nm": 61, "633 nm": 65, "650 nm": 67}, "permittivity_at_633_nm": {"ε1": -9.9, "ε2": 17}, "interband_ε2": {"0.5 eV": 93, "0.75 eV": 70, "1 eV": 66, "1.25 eV": 45, "1.5 eV": 28, "2 eV": 18, "3 eV": 13, "5 eV": 6.6}, "plasmonic_quality_−ε1/ε2_at_633_nm": 0.56, "colour_CIELAB": {"L*": 83, "a*": 1, "b*": 0, "C*": 1}, "sunlight_absorbed_by_an_opaque_piece_percent": 29, "daylight_through_a_10_nm_film_percent": 22, "absorption_of_a_small_sphere_in_water_um2_per_um3": {"400 to 700 nm": 15, "700 to 1350 nm": 3.1}, "mean_interband_ε2_from_800_to_2500_nm": 58}, "ground_state": {"method": "r²SCAN", "program": "dft", "energy_above_hull_meV_per_atom": 113, "magnetic_order": "none"}, "notes_on_the_results": {"notes": ["With the transitions between bands, the lowest plasmon lies at 13.77 eV, where the mean ε₁ rises through zero and ε₂, with the free electrons' part, is 0.24.", "The mean ε₂ of the transitions between bands is already over 1 at 0.3 eV, the lowest energy that is looked at, so no onset is given. A clear window, in which it stays under 1 just above the plasmon, is looked for only where the plasmon lies under 5 eV.", "The absorption of a small sphere of it in water has no strong, clear peak between 0.5 and 5 eV, but rises to 82 μm² per μm³ by 5 eV. The sphere's plasmon needs ε₁ near −3.5 and a small ε₂."]}, "run_times": {"this_property": ["r²SCAN single point with independent-particle optics (17 atoms, 6×6×6 k-mesh, 227 bands, k·p interpolation between the k-points): 57 s on 4 vCPUs (AMD EPYC)."]}}